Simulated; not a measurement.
{"formula": "LaYPd4", "space_group": "F-43m", "property": "optical response and colour of a metal", "method": {"name": "r²SCAN", "program": "dft", "known_error": "In our tests on 21 metals, its reflectance near 633 nm missed the measured one by 4 percentage points in the median, but by 19 to 28 in copper, TiN and AuAl₂, and in an earlier test by 38 in VN."}, "notes": ["The spectrum is that of independent particles, without local fields or spin–orbit coupling. The free electrons' damping isn't calculated, but taken as 0.1 eV. The transitions between bands are smeared by 0.1 eV, and their lifetimes, which would smooth peaks and dips, are left out.", "A reflectance is a flat surface's at normal incidence, and the colour is that of its mirror reflection in daylight. They and ε are means over polarisations. The film is free-standing and has that mean ε, and the sunlight is AM1.5G. The sphere is far smaller than the wavelength, and a value for a range is a mean over photon energy. The dip is the lowest clear local minimum from 390 to 750 nm, and its place is only rough.", "r²SCAN misplaces the f levels of La, so the transitions from or to them are unreliable.", "The lowest plasmon is taken as the first energy at which ε₁ rises through zero with an ε₂ under 2, or under 5 if that zero is sharp. The strongest peak of energy loss can lie far higher. Over 8 eV ε₁ often grazes zero, so the plasmon can be many eV wide, and another zero could have counted. Its energy hasn't been tested against measurement."], "structure": {"cell": {"a": 7.746}, "sites": [["La", "4a", 0, 0, 0], ["Y", "4c", 0.25, 0.25, 0.25], ["Pd", "16e", 0.6245, 0.6245, 0.6245]], "relaxed_in": "r²SCAN", "starting_structure": "a calculated one from the Alexandria database"}, "values": {"unscreened_plasma_energy_of_free_electrons_eV": 2.96, "lowest_plasmon_eV": 9.93, "interband_onset_eV": null, "reflectance_percent": {"450 nm": 53, "550 nm": 53, "633 nm": 58, "650 nm": 61}, "permittivity_at_633_nm": {"ε1": -5.0, "ε2": 19}, "dip_in_reflectance": {"wavelength_nm": 490, "reflectance_percent": 50}, "interband_ε2": {"0.5 eV": 65, "0.75 eV": 57, "1 eV": 52, "1.25 eV": 29, "1.5 eV": 30, "2 eV": 18, "3 eV": 16, "5 eV": 9.1}, "plasmonic_quality_−ε1/ε2_at_633_nm": 0.27, "colour_CIELAB": {"L*": 78, "a*": 3, "b*": 1, "C*": 4}, "sunlight_absorbed_by_an_opaque_piece_percent": 40, "daylight_through_a_10_nm_film_percent": 25, "absorption_of_a_small_sphere_in_water_um2_per_um3": {"400 to 700 nm": 15, "700 to 1350 nm": 4.3}, "mean_interband_ε2_from_800_to_2500_nm": 46}, "ground_state": {"method": "r²SCAN", "program": "dft", "energy_above_hull_meV_per_atom": 96, "magnetic_order": "none"}, "notes_on_the_results": {"notes": ["The mean ε₁ first rises through zero at 0.35 eV, but with an ε₂ of 82 that is too damped to count as a plasmon. The lowest zero that is sharp, or has little loss, is the plasmon at 9.93 eV.", "The mean ε₂ of the transitions between bands is already over 1 at 0.3 eV, the lowest energy that is looked at, so no onset is given. A clear window, in which it stays under 1 just above the plasmon, is looked for only where the plasmon lies under 5 eV.", "The absorption of a small sphere of it in water has no strong, clear peak between 0.5 and 5 eV, but rises to 59 μm² per μm³ by 5 eV. The sphere's plasmon needs ε₁ near −3.5 and a small ε₂.", "The remaining notes are on the crystal's structure and ground state.", "Another structure of this formula, one from Alexandria in space group Cmcm, lies 64 meV per atom below the crystal."]}, "run_times": {"this_property": ["r²SCAN single point with independent-particle optics (6 atoms, 8×8×8 k-mesh, 121 bands, k·p interpolation between the k-points): 29 s on 4 vCPUs (AMD EPYC)."]}}